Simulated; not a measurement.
{"formula": "NbMo2Cr", "space_group": "F-43m", "property": "optical response and colour of a metal", "method": {"name": "r²SCAN", "program": "dft", "known_error": "In our tests on 21 metals, its reflectance near 633 nm missed the measured one by 4 percentage points in the median, but by 19 to 28 in copper, TiN and AuAl₂, and in an earlier test by 38 in VN."}, "notes": ["The spectrum is that of independent particles, without local fields or spin–orbit coupling. The free electrons' damping isn't calculated, but taken as 0.1 eV. The transitions between bands are smeared by 0.1 eV, and their lifetimes, which would smooth peaks and dips, are left out.", "A reflectance is a flat surface's at normal incidence, and the colour is that of its mirror reflection in daylight. They and ε are means over polarisations. The film is free-standing and has that mean ε, and the sunlight is AM1.5G. The sphere is far smaller than the wavelength, and a value for a range is a mean over photon energy.", "These are the figures of the magnetic order that is given, and can change much with that order. The plasma energy and colour can be far off if the moments are false.", "The lowest plasmon is taken as the first energy at which ε₁ rises through zero with an ε₂ under 2, or under 5 if that zero is sharp. The strongest peak of energy loss can lie far higher. Over 8 eV ε₁ often grazes zero, so the plasmon can be many eV wide, and another zero could have counted. Its energy hasn't been tested against measurement.", "The remaining notes are on the crystal's structure and ground state.", "r²SCAN puts the magnetic metals Cr, Fe and Co too low in energy beside many of their compounds, so one that has been made can seem unstable, most of all where that element is among its competing phases.", "r²SCAN can give a metal moments that are too large, or that the real one lacks, and can choose the wrong order."], "structure": {"cell": {"a": 6.249}, "sites": [["Nb", "4a", 0, 0, 0], ["Mo", "4b", 0.5, 0.5, 0.5], ["Mo", "4c", 0.25, 0.25, 0.25], ["Cr", "4d", 0.75, 0.75, 0.75]], "relaxed_in": "r²SCAN", "starting_structure": "a calculated one from the Open Quantum Materials Database"}, "values": {"unscreened_plasma_energy_of_free_electrons_eV": 5.83, "lowest_plasmon_eV": 11.04, "interband_onset_eV": null, "reflectance_percent": {"450 nm": 60, "550 nm": 61, "633 nm": 64, "650 nm": 64}, "permittivity_at_633_nm": {"ε1": -3.8, "ε2": 33}, "interband_ε2": {"0.5 eV": 90, "0.75 eV": 46, "1 eV": 31, "1.25 eV": 41, "1.5 eV": 54, "2 eV": 32, "3 eV": 27, "5 eV": 17}, "plasmonic_quality_−ε1/ε2_at_633_nm": 0.11, "colour_CIELAB": {"L*": 82, "a*": 2, "b*": 1, "C*": 2}, "sunlight_absorbed_by_an_opaque_piece_percent": 35, "daylight_through_a_10_nm_film_percent": 13, "absorption_of_a_small_sphere_in_water_um2_per_um3": {"400 to 700 nm": 8.8, "700 to 1350 nm": 3.1}, "mean_interband_ε2_from_800_to_2500_nm": 47}, "ground_state": {"method": "r²SCAN", "program": "dft", "energy_above_hull_meV_per_atom": 148, "magnetic_order": "ferromagnetic"}, "notes_on_the_results": {"notes": ["The mean ε₁ first rises through zero at 1.05 eV, but with an ε₂ of 35 that is too damped to count as a plasmon. The lowest zero that is sharp, or has little loss, is the plasmon at 11.04 eV.", "Up to 8 eV, the mean ε₂ of the transitions between bands has a local peak of 55 at 1.5 eV. It is already over 1 at 0.3 eV, the lowest energy that is looked at, so no onset is given. A clear window, in which it stays under 1 just above the plasmon, is looked for only where the plasmon lies under 5 eV.", "The absorption of a small sphere of it in water has no strong, clear peak between 0.5 and 5 eV, but rises to 28 μm² per μm³ by 5 eV. The sphere's plasmon needs ε₁ near −3.5 and a small ε₂."]}, "run_times": {"this_property": ["r²SCAN single point with independent-particle optics (4 atoms, 16×16×16 k-mesh, 68 bands, k·p interpolation between the k-points, spin-polarised): 64 s on 4 vCPUs (AMD EPYC)."]}}